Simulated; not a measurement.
{"formula": "CaSeO4", "space_group": "Cmce", "property": "vacancy", "of": {"defect": "O vacancy", "site": ["O", "8f", 0, 0.0389, 0.7899], "charge": 0}, "method": {"name": "r²SCAN supercell, relaxed in a fixed cell", "program": "dft", "known_error": "In 25 pure metals the vacancy's energy was 0.3 eV from the measured one on average and up to 1.1 eV off, and O's in twelve oxides 0.8 eV and up to 1.9; no alloy or metallic compound was checked, and of magnetic compounds only two oxides, whose O vacancies were 0.3 and 0.9 eV too high."}, "notes": ["It is in a supercell of 96 atoms that repeats every 10.3 Å.", "In the compound the chemical potential of O is at most its element's, and wherever it is lower, the vacancy costs less by as much.", "Only the neutral defect was calculated, though in a crystal with a gap a charged one may cost less.", "An element's sites are numbered in the order in which the structure lists them.", "The remaining notes are on the crystal's structure and ground state.", "The gap in r²SCAN is typically 20 to 30% too narrow, by our tests."], "values": {"formation_energy_with_its_atom_put_in_its_element_eV": 1.34, "the_same_with_no_atom_moved_eV": 1.97, "element_as": "O₂ molecules", "change_of_net_moment_muB": 0.0}, "structure": {"cell": {"a": 7.204, "b": 14.414, "c": 6.376}, "sites": [["Ca", "8f", 0, 0.1247, 0.1204], ["Se", "8f", 0, 0.1233, 0.6165], ["O", "8f", 0, 0.0389, 0.7899], ["O", "8f", 0, 0.2184, 0.759], ["O", "16g", 0.1786, 0.1192, 0.4563]], "relaxed_in": "r²SCAN", "starting_structure": "a calculated one from the Materials Project"}, "ground_state": {"method": "r²SCAN", "program": "dft", "energy_above_hull_meV_per_atom": 0, "magnetic_order": "none"}, "notes_on_the_results": {"notes": ["Of the sites that DFT relaxed, the cheapest is O1.", "Relaxing moves the nearest atom, Se, by 0.16 Å inwards.", "The crystal's gap in r²SCAN is 4.56 eV, and the vacancy leaves 2.0 electrons in it, about 0.4 eV above the valence band, and 2.0 electrons in it, about 0.7 eV above the valence band. Further filled levels lie up to about 0.1 eV above the valence band.", "A learned potential (PET-OMat) gave DFT its first guesses, and found no other low minimum by pushing the atoms around this vacancy. Also relaxed: O2, 0.07 eV higher (its largest move is Se's 0.23 Å and its highest filled level lies about 0.8 eV above the valence band); O3, 0.10 eV higher (its largest move is Se's 0.21 Å and its highest filled level lies about 0.8 eV above the valence band)."]}, "run_times": {"this_property": ["The learned potential PET-OMat, relaxations of a supercell with a vacancy (95 atoms, 3 defect positions): 2.2 min on 16 vCPUs (Intel Xeon).", "r²SCAN relaxation in a fixed cell, 4 runs (9 k-points): from 49 s (95 atoms, 6 steps) to 56 s (95 atoms, 5 steps) on 16 vCPUs (AMD EPYC), summing to 3.5 min.", "r²SCAN single point, 13 runs: from 16 s (24 atoms, 64 k-points) to 69 s (95 atoms, 16 k-points) on 16 vCPUs (AMD EPYC), summing to 11 min.", "r²SCAN single point (24 atoms, 36 k-points): 16 s on 4 vCPUs (AMD EPYC).", "Together these used 4.4 vCPU-hours.", "Its runs, timed or not, include those on the perfect crystal, but not any shared ones behind its element's energy."]}}